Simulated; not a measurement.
{"formula": "InAsS4", "space_group": "I-4", "property": "point defect", "of": {"defect": "Sn on In's site"}, "method": {"name": "HSE06 supercell at one k-point, with the atoms held where r²SCAN+rVV10 left them after a search in PBEsol, and corrected for its size", "program": "VASP 6.6.1, with our DFT code for the band gap and the permittivities, and pydefect 0.10.1 for the correction"}, "notes": ["Charges from +1 to −1 were calculated, in a supercell of 48 atoms whose images lie 11.4 Å apart. There, at one mean-value k-point, away from Γ, VASP relaxed eleven defect structures with PBEsol, and then, with r²SCAN+rVV10, the best at each charge that the defect held. A relaxation stops, often at its first step in the second functional, once it is predicted to gain under 4 meV more in the first or 8 meV in the second, and that gain is counted. One that runs out of steps may have up to 50 meV left. The size correction (after Kumagai and Oba) uses a static permittivity of 8.3 to 10.5 by axis.", "Only the nearest neighbours are listed, so longer bonds may be left out.", "The remaining notes are on the crystal's structure and ground state.", "The gap in r²SCAN+rVV10 is typically 20 to 30% too narrow, by our tests."], "caution": "Some of these results are doubtful; see the notes after them.", "values": {"host_band_gap_eV": 2.94, "stable_charges": [1, -1], "transition_levels": [{"charges": "+1/-1", "above_valence_band_eV": 2.02, "below_conduction_band_eV": 0.92}]}, "structure": {"cell": {"a": 5.703, "c": 9.33}, "sites": [["In", "2a", 0, 0, 0], ["As", "2c", 0, 0.5, 0.25], ["S", "8g", 0.2063, 0.2518, 0.3744]], "relaxed_in": "r²SCAN+rVV10", "starting_structure": "a calculated one from the Alexandria database"}, "ground_state": {"method": "r²SCAN+rVV10", "program": "our DFT code", "energy_above_hull_meV_per_atom": 84, "magnetic_order": "none"}, "notes_on_the_results": {"notes": ["VASP then ran HSE06 on three of the defect's structures and on the perfect cell, with the atoms held. Those are the states that were stable in r²SCAN or might become so, and the hybrid hasn't tested any other charge. The valence-band top is the perfect cell's highest level, moved by r²SCAN's step from its k-point to the true top, and the gap of 2.9 eV is HSE06's by our DFT code.", "As the Fermi level rises through the gap, the defect's charge goes from +1 to −1. (+1/−1) lies 2.02 eV above the valence-band top and 0.92 eV below the conduction-band bottom. It takes more than one electron at once (negative U), and there the charge 0 lies 0.11 eV higher.", "Counting from the valence-band top, the study from r²SCAN+rVV10's energies, in the same gap, has (+1/−1) at 1.95 eV.", "At a charge of +1, it has 4 S at 2.44 Å, where In had 4 S at 2.49 Å. At a charge of −1, it has 4 S at 2.59 to 3.10 Å, where In had 4 S at 2.49 Å, and lies 0.6 Å off the site, and one S atom has moved 1.0 Å away from the defect's site.", "HSE06 often makes so wide a gap too narrow, by a few tenths of an eV or, in the widest, by over 2 eV, so levels may lie further from one edge or both than is given, and one just inside the true gap may be missed."], "on_the_method": {"known_error": "Twenty donors' levels were 0.13 eV from measured ones on average, but the eight deeper than 0.1 eV were 0.3 off and the worst 1.2."}}, "run_times": {"this_property": ["Our DFT code, r²SCAN single point, 2 runs (6 atoms): 6 s (4×4×4 k-mesh) and 8 s (245 k-points) on 4 vCPUs.", "Our DFT code, r²SCAN single point with band energies, 2 runs (6 atoms, 4×4×4 k-mesh): 6 s (bands at 18 k-points) and 12 s (bands at 81 k-points) on 4 vCPUs (Intel Xeon 6975P-C).", "Our DFT code, HSE06 single point with band energies (6 atoms, 4×4×4 k-mesh, bands at 2 k-points): 19 s on 16 vCPUs (AMD EPYC).", "Our DFT code, r²SCAN single point with band energies (6 atoms, 5×5×5 k-mesh, bands at 4 k-points): 7 s on 4 vCPUs (AMD EPYC).", "Our DFT code, r²SCAN DFPT Γ-point phonons, permittivity and Born charges with their ground state (6 atoms, 5×5×5 k-mesh, further k-points of its own for the field's response): 26 s on 4 vCPUs (Intel Xeon 6975P-C).", "pydefect, finite-size charge corrections, 12 runs: 2 to 3 s each on 4 vCPUs (AMD EPYC), summing to 25 s.", "Its runs, timed or not, include those on the perfect crystal, and the semilocal search for the defect's structures."]}}